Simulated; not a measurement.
{"formula": "Sr3Al3Ge2SbO14", "space_group": "P321", "property": "point defect", "of": {"defect": "Li on Sr's site"}, "method": {"name": "HSE06 supercell at one k-point, with the atoms held where r²SCAN left them after a search in PBEsol, and corrected for its size", "program": "VASP 6.6.1, with our DFT code for the band gap and the permittivities, and pydefect 0.10.1 for the correction", "known_error": "Only two deep acceptors' levels were checked, which were 0.06 and 0.13 eV deeper than measured; it binds localised holes less deeply than our study in r²SCAN, by up to 2 eV in the widest gaps."}, "notes": ["Charges from +1 to −1 were calculated, in a supercell of 69 atoms whose images lie 9.7 Å apart. There, at one mean-value k-point, away from Γ, VASP relaxed eleven defect structures with PBEsol, and then, with r²SCAN, the best at each charge that the defect held. A relaxation stops, often at its first step in the second functional, once it is predicted to gain under 4 meV more in the first or 8 meV in the second, and that gain is counted. One that runs out of steps may have up to 50 meV left. The size correction (after Kumagai and Oba) uses a static permittivity of 9.5 to 12.5 by axis.", "Only the nearest neighbours are listed, so longer bonds may be left out.", "The remaining notes are on the crystal's structure and ground state.", "The gap in r²SCAN is typically 20 to 30% too narrow, by our tests."], "caution": "Some of these results are doubtful; see the notes after them.", "values": {"host_band_gap_eV": 5.47, "stable_charges": [0, -1], "further_charges_may_be_stable": true, "transition_levels": [{"charges": "0/-1", "above_valence_band_eV": 1.01, "below_conduction_band_eV": 4.46}]}, "structure": {"cell": {"a": 8.311, "c": 5.051}, "sites": [["Sr", "3e", 0.4259, 0, 0], ["Al", "3f", 0.7512, 0, 0.5], ["Ge", "2d", "1/3", "2/3", 0.4771], ["Sb", "1a", 0, 0, 0], ["O", "2d", "1/3", "2/3", 0.8167], ["O", "6g", 0.0968, 0.2195, 0.7633], ["O", "6g", 0.1586, 0.6998, 0.334]], "relaxed_in": "r²SCAN", "starting_structure": "a calculated one from the Materials Cloud three-dimensional crystals database, as copied in the data set Massive Atomic Diversity"}, "ground_state": {"method": "r²SCAN", "program": "our DFT code", "energy_above_hull_meV_per_atom": 0, "magnetic_order": "none"}, "notes_on_the_results": {"notes": ["VASP then ran HSE06 on two of the defect's structures and on the perfect cell, with the atoms held. Those are the states that were stable in r²SCAN or might become so, and the hybrid hasn't tested any other charge. The valence-band top is the perfect cell's highest level, moved by r²SCAN's step from its k-point to the true top, and the gap of 5.5 eV is HSE06's by our DFT code. These values leave out spin–orbit coupling, which hardly changes the ground state's gap.", "As the Fermi level rises through the gap, the defect's charge goes from 0 to −1. (0/−1) lies 1.01 eV above the valence-band top and 4.46 eV below the conduction-band bottom. No positive state was found to be stable in the gap (but no starting structure put a second hole into the first one's distortion).", "Counting from the valence-band top, the study from r²SCAN's energies, in the same gap, has (0/−1) at 1.71 eV. That study's energy at a charge of 0 isn't plain r²SCAN's, whose self-interaction tends to spread a carrier. The trapped hole's energy is taken from its orbital, as calculated in the same structure without that carrier.", "At a charge of −1, it has 5 O at 1.97 to 2.78 Å, where Sr had 8 O at 2.53 to 2.91 Å (of which 3 O are now 3.41 to 3.85 Å away), and lies 1.0 Å off the site. At a charge of 0, with one unpaired electron and 80% of the atoms' spin on one O, it has 4 O at 1.95 to 2.52 Å, where Sr had 8 O at 2.53 to 2.91 Å (of which 4 O are now 2.81 to 3.93 Å away), and lies 1.1 Å off the site.", "With self-interaction taken out, the study in r²SCAN traps a hole 1.71 eV from the valence-band top, at a charge of 0. Methods can differ by half an eV or more on such a carrier, even on one structure.", "HSE06 often makes so wide a gap too narrow, by a few tenths of an eV or, in the widest, by over 2 eV, so levels may lie further from one edge or both than is given, and one just inside the true gap may be missed."]}, "run_times": {"this_property": ["Our DFT code, r²SCAN single point (23 atoms, 36 k-points): 21 s on 4 vCPUs (Intel Xeon Platinum 8259CL).", "Our DFT code, HSE06 single point with band energies (23 atoms, 36 k-points, bands at 2 k-points): 74 s on 16 vCPUs (AMD EPYC).", "Our DFT code, r²SCAN single point with band energies (23 atoms, 72 k-points, bands at 4 k-points): 18 s on 4 vCPUs (AMD EPYC).", "Our DFT code, r²SCAN DFPT Γ-point phonons, permittivity and Born charges with their ground state (23 atoms, 36 k-points, further k-points of its own for the field's response): 71 s on 16 vCPUs (AMD EPYC).", "pydefect, finite-size charge corrections, 23 runs: 2 to 5 s each on 4 vCPUs (AMD EPYC), summing to 73 s.", "Its runs, timed or not, include those on the perfect crystal, and the semilocal search for the defect's structures."]}}